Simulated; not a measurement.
{"formula": "BaSi6ON8", "space_group": "Imm2", "property": "point defect", "of": {"defect": "C on N's site", "site": ["N", "4d", 0, 0.3121, 0.8111]}, "method": {"name": "r²SCAN supercell at one k-point, searched from several starting structures in PBEsol, corrected for its size, and set against HSE06's band edges", "program": "VASP 6.6.1, with our DFT code for the band edges and the permittivity, and pydefect 0.10.1 for the correction", "known_error": "Twenty-four acceptors' levels were 0.26 eV from measured ones on average, and mostly too deep; formation energies were 0.5 eV off for Schottky and Frenkel pairs, nearly all in halides, and a like calculation of neutral oxygen vacancies was 0.8 eV off."}, "notes": ["Charges from +1 to −1 were calculated, in a supercell of 64 atoms whose images lie 9.5 Å apart. There, at one mean-value k-point, away from Γ, VASP relaxed nine defect structures with PBEsol, and then, with r²SCAN, the best at each charge that the defect held. A relaxation stops, often at its first step in the second functional, once it is predicted to gain under 4 meV more in the first or 8 meV in the second, and that gain is counted. One that runs out of steps may have up to 50 meV left. The size correction (after Kumagai and Oba) uses a static permittivity of 11.3 to 11.9 by axis. Of three sites it is on the one that is lowest at a charge of −1, by 0.25 and 0.94 eV in PBEsol. Its other charges were started only there, and on another site its levels may differ.", "The remaining notes are on the crystal's structure and ground state.", "The gap in r²SCAN is typically 20 to 30% too narrow, by our tests."], "caution": "Some of these results are doubtful; see the notes after them.", "structure": {"cell": {"a": 8.12, "b": 9.717, "c": 4.841}, "sites": [["Ba", "2a", 0, 0, 0], ["Si", "4d", 0, 0.339, 0.4615], ["Si", "8e", 0.1959, 0.3406, 0.9653], ["O", "2b", 0, 0.5, 0.379], ["N", "4c", 0.2282, 0, 0.4356], ["N", "4d", 0, 0.3121, 0.8111], ["N", "8e", 0.1747, 0.2776, 0.3037]], "relaxed_in": "r²SCAN", "starting_structure": "a calculated one from the Materials Project"}, "values": {"host_band_gap_eV": 5.62, "stable_charges": [0, -1], "further_charges_may_be_stable": true, "transition_levels": [{"charges": "0/-1", "above_valence_band_eV": 1.81, "below_conduction_band_eV": 3.81}], "formation_energy_with_fermi_level_at_valence_band_top_eV": {"0": 1.9, "-1": 3.71}, "formation_energy_with_fermi_level_in_mid_gap_eV": 0.9, "growth_for_these_energies": {"favours_the_defect": "most", "chemical_potentials_from_elements_at_0_K_eV": {"C": 0.0, "N": -1.86}, "in_equilibrium_with": ["elemental C", "solid BaSi₇N₁₀ from the Materials Project", "solid SiC from the Materials Project", "solid Ba₂SiO₄ from the Materials Project"]}, "unpaired_electrons": {"0": 1, "-1": 0}, "capture_of_a_carrier": {"charge_before": 0, "captures": "electron", "zero_phonon_line_eV": 3.81, "relaxation_energy_eV": 0.92, "mean_phonon_energy_meV": 86, "huang_rhys_factor": 10.7, "classical_barrier_to_nonradiative_capture_eV": 2.26, "emission_peak_if_radiative_eV": 2.89, "emission_width_at_300_K_eV": 0.69}}, "ground_state": {"method": "r²SCAN", "program": "our DFT code", "energy_above_hull_meV_per_atom": 0, "magnetic_order": "none"}, "notes_on_the_results": {"notes": ["Aligned by the mean electrostatic potential, HSE06's valence-band top lies 0.66 eV below r²SCAN's, and its conduction-band bottom 0.19 eV above r²SCAN's, whose gap is 4.77 eV with the supercell's settings. Unless it is said below, a deep level stays put while those edges move, so its depth changes by that edge's shift.", "At a charge of −1, it has 3 Si at 1.74 to 1.79 Å, where N had 3 Si at 1.71 to 1.78 Å. At a charge of 0, with one unpaired electron and 61% of the atoms' spin on one C, it has 3 Si at 1.79 to 1.83 Å, where N had 3 Si at 1.71 to 1.78 Å. At a charge of +1, it has 3 Si at 1.81 Å, where N had 3 Si at 1.71 to 1.78 Å.", "At a charge of 0 the defect can capture an electron from the conduction-band bottom, which frees 3.81 eV. The atoms then move, by 2.5 amu^½ Å in mass-weighted distance, and give 0.92 eV to phonons, so the emission peaks at 2.89 eV. Of that relaxation, 0.34 eV is the correction for the cell's size, mostly for the ions' polarisation beyond it. The motion and its forces are only those within the cell. By the forces that set off that motion, the phonons' mean energy is 86 meV, and so the Huang–Rhys factor is 11. That makes the band 0.66 eV wide at half its height in the cold, and 0.69 eV at 300 K. The two states' parabolas cross 2.3 eV up, which is the classical barrier to capture without light. Any error in HSE06's gap passes into these energies. Stiff modes rule the phonons' mean energy, so the Huang–Rhys factor is a lower bound. The electron is taken from its band's edge, though by this method it first traps itself in this crystal, by perhaps 0.47 eV, which would lower the zero-phonon line by as much. In our tests in GaN, this method's emission peaks were 0.15 to 0.9 eV too low.", "At a charge of +1, but for the move of the valence-band top to HSE06's, holes are bound hardly more deeply than in the perfect crystal, if at all, and may lie on the host. So that charge isn't counted. Whether a charge more positive than 0 is stable isn't known, since that turns on an energy that this method can't give.", "These numbers aren't settled, and are only for information. With the Fermi level at the valence-band top, the formation energy came out at 1.48 eV at a charge of +1. Counted from the valence-band top, the runs put the level (+1/0) at 0.42 eV.", "N₂ and O₂ are taken as no richer than at 1000 K and 1 bar, and all else is at 0 K. With the Fermi level less than 1.91 eV below the conduction-band bottom its energy is below zero, so it would form until it had pushed the Fermi level back.", "Only the nearest neighbours are listed, so longer bonds may be left out. HSE06 often makes so wide a gap too narrow, by a few tenths of an eV or, in the widest, by over 2 eV, so levels may lie further from one edge or both than is given, and one just inside the true gap may be missed. The edges' error also passes into the formation energies of charged states, and of those with a shallow or localised carrier."]}, "run_times": {"this_property": ["Our DFT code, r²SCAN single point (16 atoms, 45 k-points): 7 s on 4 vCPUs (AMD EPYC).", "Our DFT code, HSE06 single point with band energies (16 atoms, 32 k-points, bands at 3 k-points): 35 s on 16 vCPUs (AMD EPYC).", "Our DFT code, r²SCAN single point with band energies (16 atoms, 108 k-points, bands at 4 k-points): 18 s on 4 vCPUs (AMD EPYC).", "Our DFT code, r²SCAN DFPT Γ-point phonons, permittivity and Born charges with their ground state (16 atoms, 45 k-points, further k-points of its own for the field's response): 31 s on 16 vCPUs (AMD EPYC).", "pydefect, finite-size charge corrections, 10 runs: 1 to 3 s each on 4 vCPUs (AMD EPYC), summing to 21 s.", "Its runs, timed or not, include those on the perfect crystal, and any on an element, but not those behind its hull of competing phases."]}}